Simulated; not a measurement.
{"formula": "Sn3Se2S2", "space_group": "C2/m", "property": "lattice thermal conductivity", "of": {"temperature_K": 600}, "method": {"name": "the phonons' Boltzmann equation with three-phonon, four-phonon and isotope scattering, and wave-like tunnelling between branches, on forces from r²SCAN+rVV10", "program": "The DFT code, phono3py 4.13 and FourPhonon 1.3, with our own scripts for the force constants", "known_error": "In our test of r²SCAN+rVV10 near 300 K on 14 crystals of layers or chains, and none of molecules, it was typically a factor of 1.4 from the measured value, and mostly too high."}, "notes": ["Se and S are ordered here on sites with like surroundings, over which a real sample may mix them at random. The conductivity is the ordered model's. Scattering by disorder is left out, so the disordered alloy's may be several times lower, above all where it mixes unlike masses.", "The conductivity is a mean over directions, for the perfect lattice as it is at 0 K, whether or not that survives to this temperature.", "The force constants were fitted to the forces in 206 randomly displaced supercells, with Born charges found by perturbation theory with r²SCAN.", "The strongest bonds set the cubic forces' share, which says little of a loosely held atom.", "The carriers' medians are weighted by the heat that each mode carries, and that of the free path needn't be the product of the other two. These medians follow whichever modes still carry the heat, so more scattering can raise them.", "Branches are counted from the lowest at each wavevector.", "The phonons' mesh has 1,710 wavevectors, and a listed mode's share of the heat is that of all its equivalent wavevectors together. The modes nearest Γ also stand for the longer waves that the mesh misses, so their shares, and those of the lowest frequencies, depend on the mesh. The four-phonon rates are sampled at random, so the lifetime and share of a mode that is scattered mostly that way can be far off.", "Tunnelling between branches is in the conductivity, and is left out of the shares of the heat and of the medians.", "An element's sites are numbered in the order in which the structure lists them.", "Wavevectors q are in the reciprocal axes of the conventional cell.", "The values leave out spin–orbit coupling."], "caution": "Some of these results are doubtful; see the notes after them.", "values": {"conductivity_W_per_m_K": 1.0, "conductivity_by_axis_W_per_m_K": {"a": null, "b": 1.9, "c": null}, "principal_conductivities_W_per_m_K": [null, null, 1.9], "isotopically_pure_conductivity_W_per_m_K": 1.0, "conductivity_in_100_nm_grains_W_per_m_K": 0.88, "frequency_below_which_heat_is_carried_in_100_nm_grains_cm-1": {"50%": 41, "90%": 143}, "percent_of_heat_by_the_lowest_three_branches_in_100_nm_grains": 57, "lattice_thermal_diffusivity_mm2_per_s": 0.7, "isochoric_heat_capacity_MJ_per_m3_K": 1.47, "heat_carriers": {"median_free_path_nm": 7.6, "median_speed_km_per_s": 1.6, "median_lifetime_ps": 5.2, "percent_of_heat_capacity_that_carries_half_the_heat": 2.4}, "frequency_below_which_heat_is_carried_cm-1": {"50%": 35, "90%": 133}, "percent_of_heat_by_frequency_cm-1": {"0 to 20": 28, "20 to 40": 27, "40 to 60": 15, "60 to 80": 9, "80 to 100": 4, "100 to 120": 4, "120 to 140": 3, "140 to 160": 3, "160 to 180": 2, "over 180": 4}, "percent_of_heat_by_branch": {"1": 19, "2": 22, "3": 22, "4": 5, "5": 6, "6": 4, "7 to 21": 22}, "modes_that_carry_the_most_heat": [{"branch": 3, "at": "q = (0, 1/19, 1/9)", "equivalent_wavevectors": 4, "frequency_cm-1": 18, "speed_km_per_s": 3.2, "lifetime_ps": 29, "percent_of_heat": 2.6}, {"branch": 3, "at": "q = (0, 1/19, 0)", "equivalent_wavevectors": 2, "frequency_cm-1": 17, "speed_km_per_s": 3.7, "lifetime_ps": 40, "percent_of_heat": 2.6}, {"branch": 3, "at": "q = (1/5, 0, 0)", "equivalent_wavevectors": 2, "frequency_cm-1": 15, "speed_km_per_s": 2.4, "lifetime_ps": 38, "percent_of_heat": 1.2}, {"branch": 3, "at": "q = (1/5, 1/19, −1/9)", "equivalent_wavevectors": 4, "frequency_cm-1": 23, "speed_km_per_s": 3.2, "lifetime_ps": 13, "percent_of_heat": 1.2}, {"branch": 3, "at": "q = (1/5, 1/19, 0)", "equivalent_wavevectors": 4, "frequency_cm-1": 23, "speed_km_per_s": 3.1, "lifetime_ps": 14, "percent_of_heat": 1.2}, {"branch": 3, "at": "q = (1/5, 0, −1/9)", "equivalent_wavevectors": 2, "frequency_cm-1": 14, "speed_km_per_s": 2.4, "lifetime_ps": 27, "percent_of_heat": 0.9}, {"branch": 2, "at": "q = (1/5, 1/19, 0)", "equivalent_wavevectors": 4, "frequency_cm-1": 12, "speed_km_per_s": 1.6, "lifetime_ps": 37, "percent_of_heat": 0.9}, {"branch": 2, "at": "q = (1/5, 1/19, −1/9)", "equivalent_wavevectors": 4, "frequency_cm-1": 12, "speed_km_per_s": 1.6, "lifetime_ps": 36, "percent_of_heat": 0.8}], "heat_capacity_weighted_anharmonic_linewidth_percent_of_frequency": 4.7, "cubic_forces_at_classical_thermal_displacements_percent_of_harmonic": 26, "four_phonon_percent_of_heat_carrying_phonons_scattering": 22, "tunnelling_percent_of_conductivity": 11}, "structure": {"cell": {"a": 12.36, "b": 3.861, "c": 9.126, "beta": 116.39}, "sites": [["Sn", "2a", 0, 0, 0], ["Sn", "4i", 0.206, 0, 0.7266], ["Se", "4i", 0.1508, 0, 0.3156], ["S", "4i", 0.3713, 0, 0.0372]], "relaxed_in": "r²SCAN+rVV10", "starting_structure": "a calculated one from the Alexandria database"}, "ground_state": {"method": "r²SCAN+rVV10", "program": "dft", "energy_above_hull_meV_per_atom": 44, "magnetic_order": "none"}, "notes_on_the_results": {"notes": ["The direction of the lowest principal value lies 10° from the normal to a and b.", "The lowest value by direction isn't settled, since much of it is tunnelling between modes, which this method overestimates across weakly bound layers or chains. So only the highest counts as a value.", "The conductivity would be 34% higher without four-phonon scattering, and 5% lower in the relaxation-time approximation.", "Our own correction for the longest sound waves, which phono3py's mesh samples poorly, gives 7% of the conductivity.", "The grains' walls are taken to scatter every phonon. The conductivity in grains includes 0.12 W/(m K) of tunnelling, which was calculated again with the walls' scattering added to the modes' widths.", "Tunnelling isn't calculated again for the mean values without four-phonon scattering and with one isotope of each element, but is held at 0.12 W/(m K).", "By the fitted force constants, the lowest optical mode at Γ is 49 cm⁻¹, moving the atoms mostly along b, with 71% of its kinetic energy on Sn (71% on Sn2) and 29% on Se; and the lowest mode of the waves that double the cell, at q = (0, 0, 1/2), is 8 cm⁻¹, moving the atoms mostly along b, with 61% of its kinetic energy on Sn (43% on Sn2 and 18% on Sn1), 29% on Se and 10% on S. Under 40 cm⁻¹ the fit can be off by tens of cm⁻¹, and can hide a weak instability. A mode can be low because its atoms are heavy, so these shares needn't show which atom is held most loosely.", "At 600 K its phonons are strongly damped. Heat then also shifts their frequencies, which is left out, and can change the value by a third or more.", "In its harmonic spectrum, by frozen waves, a mode at Γ or on the zone's boundary is too soft, beside the calculation's noise, to be sure of its frequency or that it's real.", "The remaining notes are on the crystal's structure and ground state.", "The crystal's relaxation began in space group P-1 with 7 atoms in the primitive cell, and ended within 0.03 Å of the higher symmetry of space group C2/m.", "At its size, the gap in r²SCAN+rVV10 is typically 20 to 40% too narrow, by our tests, and can be under half the real one."]}, "run_times": {"this_property": ["Drawing of randomly displaced supercells: 1 s on 4 vCPUs (AMD EPYC).", "r²SCAN+rVV10 single point, 116 runs: from 6 s (28 atoms, 10 k-points) to 21 s (35 atoms, 24 k-points) on 16 vCPUs, summing to 20 min.", "r²SCAN+rVV10 single point, 94 runs: from 10 s (21 atoms, 2×2×2 k-mesh) to 30 s (28 atoms, 2×2×2 k-mesh) on 4 vCPUs (AMD EPYC), summing to 30 min.", "r²SCAN DFPT permittivity and Born charges with their ground state (7 atoms, 120 k-points, further k-points of its own for the field's response): 1.7 min on 16 vCPUs (AMD EPYC).", "phono3py and FourPhonon, phonon Boltzmann transport with three-phonon scattering and randomly sampled four-phonon processes, after a fit of force constants to given forces (7 atoms, 1,710 three-phonon q-points): 9.4 min on 16 vCPUs (AMD EPYC).", "Together these used 10 vCPU-hours."]}}